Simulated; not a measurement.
{"formula": "Ac3Al2CrO9", "space_group": "P-3m1", "property": "magnetic ground state among collinear orders", "method": {"name": "r²SCAN+U (U = 1 eV on Cr)", "program": "dft", "known_error": "On oxides and halides with a U in our tests, it told rightly whether a magnet has a net moment or is an antiferromagnet in 158 of 184, missed measured ordered moments by 0.3 μB on average, and gave an order to 10 of 11 that really have none."}, "notes": ["The moments are spins alone, and a site's is that within a sphere whose radius is about 0.4 of its atom's shortest bond.", "The values with spin–orbit coupling rest on a further run, with no atom moved and the spins started along c. All the others leave it out.", "In our tests on oxides, the gap in r²SCAN with a U missed measured ones by 0.5 eV on average, and was about as often too wide as too narrow.", "The nearest spins form triangles, whose three spins can't all be opposed. So a non-collinear order, which this search leaves out, may be lower."], "caution": "Some of these results are doubtful; see the notes after them.", "structure": {"cell": {"a": 5.498, "c": 6.737}, "sites": [["Al", "2d", "1/3", "2/3", 0.3375], ["Cr", "1a", 0, 0, 0], ["Ac", "1b", 0, 0, 0.5], ["Ac", "2d", "1/3", "2/3", 0.8344], ["O", "3f", 0.5, 0, 0.5], ["O", "6i", 0.17, 0.83, 0.1712]], "relaxed_in": "r²SCAN+U (U = 1 eV on Cr)", "starting_structure": "a calculated one from the Alexandria database"}, "values": {"magnetic_order": "antiferromagnetic", "kind_of_order_is_decided_in_this_method": true, "net_moment_μB_per_formula_unit": 0.0, "site_moments_μB": {"Cr": [2.39, -2.39]}, "with_spin_orbit": {"sizes_of_spin_moments_μB": {"Cr": 2.39}}, "without_it_on_the_same_k_points": {"sizes_of_spin_moments_μB": {"Cr": 2.39}}, "list_of_orders": [{"order": "the ground state's order (spins opposed in 2/3 of the Cr–Cr pairs at 5.50 Å and none at 6.74 Å)", "energy_meV_per_magnetic_atom": -4.3}, {"order": "spins opposed in 2/3 of the Cr–Cr pairs at 5.50 Å and all at 6.74 Å", "energy_meV_per_magnetic_atom": -4.1}, {"order": "spins opposed in none of the Cr–Cr pairs at 5.50 Å and all at 6.74 Å", "energy_meV_per_magnetic_atom": -0.1}, {"order": "parallel spins", "energy_meV_per_magnetic_atom": 0}]}, "ground_state": {"method": "r²SCAN+U", "program": "dft", "energy_above_hull_meV_per_atom": 0}, "notes_on_the_results": {"notes": ["By their coarse meshes of k-points, the list's energies can be several meV off.", "Spins are opposed in 2/3 of the Cr–Cr pairs at 5.50 Å and in none at 6.74 Å. The spins form alternating (100) layers, 4.8 Å apart.", "This is the lowest state found from five collinear starts. The list's distances and energies, per Cr, are from rougher runs with fewer k-points, on the structure relaxed from parallel spins. With the full k-points, and relaxed only where that promised a gain, this state lies 4.3 meV per Cr below parallel spins. Relaxing this order promised next to no gain, so its structure is the one to which the parallel start relaxed. The list leaves out the state without moments, which lies at +3126."]}}